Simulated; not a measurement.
{"formula": "MgCdGe2P4", "space_group": "I-4", "property": "band gap under pressure", "method": {"name": "r²SCAN, from cells of slightly less and more volume with the shape and atoms relaxed, at 0 K", "program": "dft", "known_error": "In our tests of r²SCAN on nine mostly stiff crystals without moments, the gap's dE/d ln V was on average 1.0 eV from the measured one and its dE/dP 7 meV per GPa, though a soft crystal's error per GPa can be many times that."}, "notes": ["The remaining notes are on the crystal's structure and ground state.", "The gap in r²SCAN is typically 20 to 30% too narrow, by our tests."], "caution": "Some of these results are doubtful; see the notes after them.", "structure": {"cell": {"a": 5.759, "c": 10.725}, "sites": [["Mg", "2a", 0, 0, 0], ["Cd", "2c", 0, 0.5, 0.25], ["Ge", "2b", 0, 0, 0.5], ["Ge", "2d", 0, 0.5, 0.75], ["P", "8g", 0.218, 0.253, 0.6233]], "relaxed_in": "r²SCAN", "starting_structure": "a calculated one from the Open Quantum Materials Database"}, "values": {"gap_slope_with_pressure_meV_per_GPa": null, "gap_slope_with_log_volume_eV": null, "least_direct_gap_slope_with_log_volume_eV": null, "hydrostatic_bulk_modulus_GPa": 72.6}, "ground_state": {"method": "r²SCAN", "program": "dft", "energy_above_hull_meV_per_atom": 0, "band_gap_eV": 1.76, "magnetic_order": "none"}, "notes_on_the_results": {"notes": ["With 2% less and more volume (steps of 0.02 in ln V), and the shape and atoms relaxed, the pressure changes by +1.52 and −1.39 GPa, which is a bulk modulus of 72.6 GPa. Each 1% of volume changes a by 0.30% and c by 0.41%.", "The r²SCAN gap changes by −12 meV when squeezed and by −95 meV when stretched. Those make no single slope. The squeezed side alone gives a dE/d ln V of 0.62 eV and the stretched side −4.76, and neither counts as a result.", "The least direct gap changes by −28 meV when squeezed and by −130 meV when stretched. Those make no single slope. The squeezed side alone gives a dE/d ln V of 1.38 eV and the stretched side −6.48, and neither counts as a result."]}, "run_times": {"this_property": ["r²SCAN relaxation in a fixed cell, 7 runs (8 atoms, 245 k-points): from 5 s (1 step) to 23 s (3 steps) on 16 vCPUs, summing to 76 s.", "r²SCAN single point with band energies, 3 runs (8 atoms, 4×4×4 k-mesh): from 9 s (bands at 47 k-points) to 15 s (bands at 46 k-points) on 4 vCPUs, summing to 33 s.", "Together these used 22 vCPU-minutes."]}}